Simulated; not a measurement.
{"formula": "BaMgO2", "space_group": "Cmcm", "property": "point defect", "of": {"defect": "Cl on O's site", "site": ["O", "4c", 0, 0.6887, 0.25]}, "method": {"name": "r²SCAN supercell at one k-point, searched from several starting structures in PBEsol, relaxed in VASP, given its energies by single points in our DFT code, corrected for its size, and set against HSE06's band edges", "program": "VASP 6.6.1 for the supercells' structures, with our DFT code for their energies, our DFT code for the band edges and the permittivity, and pydefect 0.10.1 for the correction", "known_error": "Twenty donors' levels were 0.15 eV from measured ones on average, but the seven deeper than 0.1 eV were 0.4 off and the worst 1.4; formation energies were 0.5 eV off for Schottky and Frenkel pairs, nearly all in halides, and a like calculation of neutral oxygen vacancies was 0.8 eV off. All those tests but the oxygen vacancies' had VASP's energies for the supercells, and not our DFT code's. The cells weren't relaxed again in our DFT code, which would usually change the energies only slightly."}, "notes": ["The remaining notes are on the crystal's structure and ground state.", "The gap in r²SCAN is typically 20 to 30% too narrow, by our tests."], "caution": "Some of these results are doubtful; see the notes after them.", "structure": {"cell": {"a": 3.484, "b": 12.075, "c": 5.985}, "sites": [["Ba", "4c", 0, 0.3717, 0.25], ["Mg", "4c", 0, 0.1039, 0.25], ["O", "4a", 0, 0, 0], ["O", "4c", 0, 0.6887, 0.25]], "relaxed_in": "r²SCAN", "starting_structure": "a calculated one from the Open Quantum Materials Database"}, "values": {"host_band_gap_eV": 4.68, "stable_charges": [1, 0], "further_charges_may_be_stable": true, "transition_levels": [{"charges": "+1/0", "above_valence_band_eV": 4.66, "below_conduction_band_eV": 0.03, "kind": "shallow donor"}], "formation_energy_with_fermi_level_at_valence_band_top_eV": {"+1": -2.19, "0": 2.47}, "formation_energy_with_fermi_level_in_mid_gap_eV": 0.16, "growth_for_these_energies": {"favours_the_defect": "most", "chemical_potentials_from_elements_at_0_K_eV": {"Cl": -4.55, "O": -5.46}, "in_equilibrium_with": ["the phases into which the crystal would decompose, in its place", "solid BaO from the Materials Project", "solid Ba₂O from our own calculations", "solid Ba₂OCl₂ (structure by analogy)"]}}, "ground_state": {"method": "r²SCAN", "program": "our DFT code", "energy_above_hull_meV_per_atom": 72, "magnetic_order": "none"}, "notes_on_the_results": {"notes": ["Charges from +1 to −1 were calculated, in a supercell of 48 atoms whose images lie 10.0 Å apart. There, at one mean-value k-point, away from Γ, VASP relaxed ten defect structures with PBEsol, and then, with r²SCAN, the best at each charge that the defect held. A relaxation stops, often at its first step in the second functional, once it is predicted to gain under 4 meV more in the first or 8 meV in the second, and that gain is counted. One that runs out of steps may have up to 50 meV left. The size correction (after Kumagai and Oba) uses a static permittivity of 13 to 21 by axis. Of two sites it is on the one that is lowest at a charge of +1, by 0.91 eV in PBEsol. Its other charges were started only there, and on another site its levels may differ.", "Aligned by the mean electrostatic potential, HSE06's valence-band top lies 0.77 eV below r²SCAN's, and its conduction-band bottom 0.25 eV above r²SCAN's, whose gap is 3.66 eV with the supercell's settings. Unless it is said below, a deep level stays put while those edges move, so its depth changes by that edge's shift.", "The formation energies and levels are from single points in our DFT code with r²SCAN, at the same k-point, on the structures that VASP relaxed: the perfect cell's and the defect's at a charge of +1. The elements' energies are our DFT code's too, as the chemical potentials are. The structures, the spins, the orbitals that decide which states count and the band masses are VASP's. So are r²SCAN's own gap and band edges above.", "The level (+1/0) is shallow: no deeper state of its electron was found by a search that began in PBEsol, and a hydrogen-like model with a calculated band mass of 0.53 free-electron masses binds it by roughly 0.03 eV.", "At a charge of +1, it has 2 Mg at 2.40 Å and 4 Ba at 3.01 to 3.18 Å, where O had 2 Mg at 2.02 Å and 4 Ba at 2.81 to 3.08 Å.", "These energies put the crystal 72 meV per atom above its competing phases of other formulas, so it is taken as level with them, which narrows the chemical potentials' range or fixes them.", "At a charge of −1 the extra electrons spread widely from each of the search's usual starting structures that settled in PBEsol, whose conduction band lies too low. So three distorted starting structures were relaxed again at a k-point where that band lies 0.92 eV higher. None gave a settled structure with those electrons localised in the gap. A DX centre isn't ruled out.", "Cl₂ and O₂ are taken as no richer than at 1000 K and 1 bar, and all else is at 0 K. With the Fermi level less than 2.19 eV above the valence-band top its energy is below zero, so it would form until it had pushed the Fermi level back. No growth is in equilibrium with so unstable a crystal. Its own atoms' chemical potentials are on average 0.07 eV higher than those that are used, and one element's may be many times that, which would shift the formation energies, but not the levels. The supercell's shape and volume were held, and the strain around this Cl reaches its images, so the formation energies may be too high or too low.", "Only the nearest neighbours are listed, so longer bonds may be left out. HSE06 often makes so wide a gap too narrow, by a few tenths of an eV or, in the widest, by over 2 eV, so levels may lie further from one edge or both than is given, and one just inside the true gap may be missed. The edges' error also passes into the formation energies of charged states, and of those with a shallow or localised carrier.", "The remaining notes are on the crystal's structure and ground state.", "The crystal's relaxation began in space group Pnma with 16 atoms in the primitive cell, and ended within 0.03 Å of the higher symmetry of space group Cmcm.", "Another structure of this formula, one from the Materials Project in space group P3_121, lies 17 meV per atom below the crystal."]}, "run_times": {"this_property": ["Our DFT code, r²SCAN single point (8 atoms, 80 k-points): 7 s on 4 vCPUs (Intel Xeon).", "Our DFT code, HSE06 single point with band energies (8 atoms, 48 k-points, bands at 1 k-point): 15 s on 16 vCPUs (Intel Xeon).", "Our DFT code, r²SCAN single point with band energies (8 atoms, 162 k-points, bands at 4 k-points): 9 s on 4 vCPUs (Intel Xeon).", "Our DFT code, r²SCAN DFPT Γ-point phonons, permittivity and Born charges with their ground state (8 atoms, 80 k-points, further k-points of its own for the field's response): 12 s on 16 vCPUs (AMD EPYC).", "pydefect, finite-size charge corrections, 9 runs: 1 to 2 s each on 4 vCPUs (AMD EPYC), summing to 14 s.", "Our DFT code, r²SCAN single point, 2 runs (48 atoms, 1 k-point): 15 s (charged cell) and 19 s on 4 vCPUs (Intel Xeon).", "Its runs, timed or not, include those on the perfect crystal, and any on an element, but not those behind its hull of competing phases."]}}